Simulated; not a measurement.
{"formula": "LaAlO3", "space_group": "Imma", "property": "relaxed structure and formation energy", "method": {"name": "r²SCAN", "program": "dft", "known_error": "On oxides and halides in our tests, it missed measured formation enthalpies by 0.07 eV per atom and volumes by 1% on average. Its competing phases and elements may have used any of our builds. Put on one zero, their energies agreed within 0.13 meV per atom in nine of ten, but about one magnetic run in fifty ended in another state."}, "notes": ["The hull is built from a list of measured and predicted phases of these elements, in the same method. Most of those were relaxed by a learned potential and then loosely by DFT, which in a few left the potential's cell as it was.", "A label such as O1 counts that element's sites, in the structure's order.", "The formation energy is relative to double hcp La, fcc Al and O₂ molecules.", "The relaxed crystal is itself among the listed phases, one from the Materials Project.", "The gap in r²SCAN is typically 20 to 30% too narrow, by our tests."], "structure": {"cell": {"a": 5.36, "b": 7.572, "c": 5.374}, "sites": [["La", "4e", 0, 0.25, 0.4993], ["Al", "4a", 0, 0, 0], ["O", "4e", 0, 0.25, 0.9641], ["O", "8g", 0.25, 0.0183, 0.25]], "relaxed_in": "r²SCAN", "before_relaxation": {"source": "a calculated one from the Open Quantum Materials Database", "space_group": "Pnma", "cell": {"a": 5.359, "b": 7.572, "c": 5.367}, "sites": [["La", "4c", 0.0086, 0.25, 0.4983], ["Al", "4a", 0, 0, 0], ["O", "4c", 0.4977, 0.25, 0.5418], ["O", "8d", 0.2373, 0.5216, 0.7376]]}}, "values": {"formation_energy_eV_per_atom": -3.617, "energy_above_hull_meV_per_atom": 0, "cohesive_energy_eV_per_atom": 6.83, "band_gap_eV": 4.23, "gap_is_direct": false, "least_direct_gap_eV": 4.3, "density_g_per_cm3": 6.51, "volume_Å3_per_atom": 10.91, "magnetic_order": "none", "dimensions_of_bonding": 3, "is_polar": false, "nearest_neighbours_Å": {"Al–O": 1.9, "La–O": 2.5}, "neighbours": {"La": "12 O at 2.50 to 2.88 Å [LaO₁₂ cuboctahedron]", "Al": "6 O at 1.90 Å [AlO₆ octahedron]", "O1": "2 Al at 1.90 Å (168° apart) and 4 La (1 at 2.50, 2 at 2.69 and 1 at 2.88 Å)", "O2": "2 Al at 1.90 Å (172° apart) and 4 La (2 at 2.58 and 2 at 2.78 Å)"}, "shortest_distances_of_other_pairs_Å": {"La–Al": 3.28, "La–La": 3.79, "Al–Al": 3.79}, "lowest_mixture_of_other_formulas": [{"formula": "La4Al2O9", "space_group": "P2_1/c", "share_of_atoms": 0.75, "formation_energy_eV_per_atom": -3.627, "structure_is_from": "the Materials Project"}, {"formula": "Al2O3", "space_group": "R-3c", "share_of_atoms": 0.25, "formation_energy_eV_per_atom": -3.308, "structure_is_from": "the Materials Project"}], "energy_above_that_mixture_meV_per_atom": -69}, "measured": ["Measured at an unlisted temperature, in space group R-3c: a = 5.360 Å and c = 13.086 Å (Journal of Physics: Condensed Matter 12, 349, 2000; COD 1521190). The relaxed volume is 0.5% larger. The relaxed crystal is less symmetric than the measured one: its cell's shape differs by strains of up to 0.2%, and its atoms are displaced by up to 0.11 Å.", "The measured band gap is 5.6 eV, an indirect gap, at room temperature, from Tauc plots, on a single crystal, for the crystal whose published structure has space group R-3c (Nepomniashchaia et al., Optical Materials Express, 2022).", "The measured bulk modulus is 190 GPa, for the crystal whose published structure has space group R-3c (quoted by Tsujimoto et al., Scientific Reports, 2016).", "The measured pressure of the first change of structure is 14.8 GPa, to the cubic perovskite, by x-ray diffraction, on a single crystal, for the crystal whose published structure has space group R-3c (Guennou et al., arXiv:1105.1276, 2011).", "The measured thermal conductivity of the lattice is 11.5 W/(m K), near room temperature, by the heated-bar method, on a single crystal, for the crystal whose published structure has space group R-3c (Stanimirovic et al., Journal of Materials Research, 2001).", "The measured static permittivity is 24, at room temperature, from the impedance's dependence on length, on a single crystal, for the crystal whose published structure has space group R-3c (Cohn et al., arXiv:cond-mat/0411085, 2004).", "The measured refractive index is 2, for light of 1,240 nm, by spectroscopic ellipsometry, on a single crystal, for the crystal whose published structure has space group R-3c (Nepomniashchaia et al., Optical Materials Express, 2022).", "The measured quadrupole coupling of its La atoms is 7.1 ± 0.4 MHz, for ¹³⁹La, by nuclear magnetic resonance, on a powder, for the crystal whose published structure has space group R-3c (Spencer Noakes, thesis, 2013).", "The measured isotropic chemical shift of its O atoms is 170.2 ppm, relative to liquid water, for the crystal whose published structure has space group R-3c (quoted by Fernandes et al., RSC Advances, 2018).", "A measured gap includes the effects of vibrations and of spin–orbit coupling, which usually narrow it, and an optical one is lower again by the exciton's binding. Where the gap is indirect, a value that isn't said to be direct or indirect may be the lowest direct gap.", "Measured on LaAlO3 (perovskite): band gap 5.6 eV (d-state bandgap).", "Measured on LaAlO3 (rhombohedral perovskite, R-3c): band gap 5.5 eV (single crystal, 300 K, VUV optical absorption).", "Measured on LaAlO3 (perovskite, R-3c): band gap 5.6 eV.", "Measured on LaAlO3 (R-3c): band gap 5.6 eV (single crystal, optical measurement).", "Measured on LaAlO3 (pseudocubic perovskite, R-3c): density 6.51 g/cm³ (single crystal, 298 K).", "Measured on LaAlO3 (rhombohedral perovskite, R-3c): density 6.51 g/cm³.", "Measured on La2Al2O6 (R-3c): formation enthalpy -3588 kJ/mol, or -3.7185 eV/atom (298 K).", "Measured on La2Al2O6 (R-3c): formation enthalpy -3588 kJ/mol (298 K).", "Measured on LaAlO3 (Pm-3m): volume 11.11 Å³/atom (diffraction).", "Measured on LaAlO3 (Pm-3m): volume 11.08 Å³/atom (diffraction)."], "notes_on_the_results": {"notes": ["DFT reaches this structure both by itself and after a learned potential has taken the relaxation's first steps. No distortion of lower symmetry was looked for, except any that an order of spins or orbitals brings, so the crystal may be unstable against one.", "The crystal's relaxation began in space group Pnma with 20 atoms in the primitive cell, and ended within 0.03 Å of the higher symmetry of space group Imma.", "Through its 12 O, La shares faces with 6 La and 8 Al, and corners with 12 La. Through its 6 O, Al shares faces with 8 La, and corners with 6 Al (Al–O–Al 168 to 172°).", "Another structure of this formula, a measured one (COD 1521190) in space group R-3c, is level with the crystal, and has nearly the same volume.", "No moments survive from a start with parallel spins.", "The band gap is indirect, from the zone-boundary point k = (0.5, 0, 0.5) to Γ. The least direct gap lies at Γ. Here k is in the reciprocal axes of the conventional cell."]}, "run_times": {"relaxation_and_ground_state": ["The learned potential PET-MAD, first guess at the structure, which DFT may not use (20 atoms): 11 s on 4 vCPUs (AMD EPYC).", "r²SCAN single point, 4 runs: from 8 s (10 atoms, 72 k-points, spin-polarised) to 11 s (10 atoms, 7×7×7 k-mesh) on 4 vCPUs (AMD EPYC), summing to 41 s.", "r²SCAN relaxation, 3 runs: from 6 s (10 atoms, 72 k-points, 2 steps) to 19 s (20 atoms, 36 k-points, 6 steps) on 4 vCPUs (AMD EPYC), summing to 40 s.", "r²SCAN relaxation (20 atoms, 200 k-points, 2 steps): 9 s on 16 vCPUs (AMD EPYC).", "r²SCAN single point with band energies, 2 runs (10 atoms, 72 k-points): 7 s (bands at 9 k-points) and 10 s (bands at 96 k-points) on 4 vCPUs (AMD EPYC).", "Together these used 9.7 vCPU-minutes."]}}